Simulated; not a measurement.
{"title": "HF splitting its H–F bond, from starts over Hf and O, on bare monoclinic HfO₂(-111)", "sort": "an etchant's dissociation", "process": "chemical etching, by neutral molecules or atoms in a vacuum, with no ions, light or solvent", "equation": "the surface + HF(g) → F (on 1 Hf) + H (on 1 O)", "notation": "A star marks an atom that is bound to the rest of the solid, a dot a dangling bond, and (g) one molecule or atom in the gas.", "surface": "bare monoclinic HfO₂(-111).", "molecules": ["HF, hydrogen fluoride"], "series": [{"series": "A molecule parts over two of the surface's atoms (the proton's relay: none; the surface: bare monoclinic HfO₂(-111); the atoms to which its halves are drawn: Hf and O)", "what_changes": "the etchant", "here": "HF"}, {"series": "A molecule parts over two of the surface's atoms (the etchant: HF; the proton's relay: none; the atoms to which its halves are drawn: a cation and O)", "what_changes": "the surface and its site", "here": "bare monoclinic HfO₂(-111); Hf and O"}, {"series": "A molecule parts over two of the surface's atoms (the etchant: HF; the proton's relay: none; the surface: bare monoclinic HfO₂(-111); the atoms to which its halves are drawn: Hf and O; the earlier steps' gas: HF)", "what_changes": "the number of earlier steps on that atom", "here": "0"}], "method": {"slab": "The slab was cut from the bulk crystal, with 3 trilayers, of which the lowest is held. Its back is bare and relaxed. For this record DFT relaxed all but the 36 held atoms of the slab's 108 (Hf₃₆O₇₂), in a periodic cell of 11.87 by 12.09 Å at 114° (1.31 nm²) that is 25 Å high.", "dft": "Plane-wave PAW DFT, with a cutoff of 570 eV (around which the plane waves fade out), the Γ point alone, Gaussian smearing of 0.01 eV and a dipole correction. Each gas is one molecule in a box, at the same cutoff. Structures were converged on r²SCAN+rVV10's own forces, to 0.03 eV/Å unless a doubt says otherwise, by our optimiser, in which a learned potential only chooses the next point. Each energy is then a single point with a search for lower electronic states, magnetic ones included. The values in HSE06-D3(BJ), rev-vdW-DF2, RPBE and ωB97M-V are such single points on r²SCAN+rVV10's structures, and not those methods' own minima or saddles. RPBE has no dispersion term, so can put a state that dispersion binds, as it does a large adsorbed molecule, far too high.", "search": "Paths were searched with the potential PET-MAD (PET-MAD-S 1.6, learned from r²SCAN without spin), with D3(BJ) added. From 15 choices of reacting atoms it relaxed 108 poses with the bonds half made, tried to climb from 19 of them to saddles, and drove the bonds from 10 other starts, and found 12 paths, repeats included. The choices were of these sorts: over two bonded atoms; over two atoms that aren't bonded. One of the lowest paths was then tried in DFT. A lower path, or another reaction altogether, may exist. Any barrier between the gas and the path's start wasn't searched for in DFT. Beside those counts, a second search from 35 new starts, with another learned potential, offered DFT one further path.", "zero_point_terms": "They are harmonic, from the vibrations of 12 atoms at and around the reacting bonds, with all the others held.", "warnings": "The optimiser's points go through the program's interface for dynamics, which can warn of a trajectory's energy whenever the search jumps to an unrelated structure. A real change of electronic state at a given structure shows against its single point, and is then listed as a doubt."}, "known_errors": ["This sort of step hasn't been checked against measurements. Where 17 saddles from the same search were set against experiments, mostly for small molecules on silicon and metals, r²SCAN+rVV10's energy from the gas was off by 0.38 eV on average (70% of their mean size), and too low in 16.", "In a random 44 steps with a whole barrier, a harder search from another seed moved that by a mean 0.04 eV (3%), and lowered no highest saddle by over 0.05 eV, but in two it found only a barrier 0.3 or 0.5 eV (5 or 48%) higher. Of eight with a partial or stray path, it lowered one by 1.05 eV (75% of those barriers' mean). Of 11 with no barrier, it gave a saddle in one. ", "Energies are electronic ones, extrapolated to no smearing, with no zero-point, thermal or entropy terms and no spin–orbit coupling. They hold for this slab and coverage, and the slab's size wasn't varied for this case."], "reacting_bonds": {"mechanism_searched": "The molecule's F is drawn towards Hf, but may end elsewhere. Its H is drawn towards O, but may end elsewhere.", "site_and_mechanism": "over two atoms that aren't bonded", "bonds_to_break": ["F109–H110"], "pairs_that_the_search_drew_together": ["Hf88–F109", "O106–H110"]}, "outcome": "No barrier was found along this path. DFT followed it downhill to the reacted state. It starts 0.34 eV below the reactants apart, with the gas's nearest atom 2.4 Å from one of the surface's. The gas can also stay whole, as the adsorbed complex, and the barrier from that is unknown.", "values": [{"quantity": "barrier from the path's start to its end", "definition": "No saddle was found, in r²SCAN+rVV10. The other methods didn't test that.", "eV": {"r²SCAN+rVV10": 0.0}}, {"quantity": "adsorption energy", "definition": "The energy of the adsorbed complex less that of the reactants apart. It's negative where the gas binds, before it reacts. Only places near the reacting sites were searched.", "eV": {"r²SCAN+rVV10": -0.4, "HSE06-D3(BJ)": -0.28, "rev-vdW-DF2": -0.26, "RPBE": 0.1, "ωB97M-V": -0.3}, "agreement": "The slab's 4 methods with dispersion agree on the sign, and span 0.14 eV, or 35% of r²SCAN+rVV10's value. RPBE, without dispersion, has the opposite sign to r²SCAN+rVV10.", "zero_point_term_to_add_eV": {"r²SCAN+rVV10": 0.08}}, {"quantity": "reaction energy", "definition": "The energy of the path's end less that of the reactants apart. It's negative where the step releases energy. The product is the minimum in which this path ends, and may not be the lowest.", "eV": {"r²SCAN+rVV10": -2.23, "HSE06-D3(BJ)": -2.11, "rev-vdW-DF2": -1.96, "RPBE": -1.48, "ωB97M-V": -2.23}, "agreement": "The slab's 4 methods with dispersion agree on the sign, and span 0.27 eV, or 12% of r²SCAN+rVV10's value. RPBE, without dispersion, has the same sign as r²SCAN+rVV10.", "zero_point_term_to_add_eV": {"r²SCAN+rVV10": 0.11}}], "notes": ["A separate search over sites and conformers found no product of this equation alone that lies more than 0.05 eV below this path's."], "states": {"about": "All of these are r²SCAN+rVV10's, unless a key names another method. An atom's number is its place in the cell, and a bonded neighbour is any atom within about 1.3 times the sum of the covalent radii, which at a saddle can be a mere contact. Energies count from the surface before the step, with any arriving gas far away. Stiff vibrations are the harmonic ones above 1300 cm⁻¹, of the atoms around the reacting bonds alone. A slab's gap and edges are those of the whole thin slab at its k-points, surface states and underside included, so they aren't the material's own. Where a molecule has no bound empty level, its LUMO is a state of its box. The dipole is the whole cell's, and is positive where its positive end is on top.", "in_order": [{"state": "the surface before the step", "is": "a minimum", "bonded_neighbours_Å": {"Hf88": "O96 2.05, O67 2.09, O77 2.10, O101 2.11, O79 2.11, O86 2.13", "O106": "Hf82 1.97, Hf99 1.97"}, "bader_charges_e": {"Hf88": 2.69, "O106": -1.25}, "gap_eV": {"r²SCAN+rVV10": 4.56, "HSE06-D3(BJ)": 5.67}, "band_edges_from_the_vacuum_eV": {"r²SCAN+rVV10": {"highest_filled": -6.86, "lowest_empty": -2.3}, "HSE06-D3(BJ)": {"highest_filled": -7.54, "lowest_empty": -1.87}}, "dipole_e_Å": 0.0}, {"state": "the arriving gas", "is": "a molecule of HF", "lengths_Å": {"F109–H110": 0.92}, "stiff_vibrations_per_cm": [4095], "bonded_neighbours_Å": {"F109": "H110 0.92", "H110": "F109 0.92"}, "bader_charges_e": {"F109": -0.72, "H110": 0.72}, "homo_lumo_gap_eV": {"r²SCAN+rVV10": 9.73, "HSE06-D3(BJ)": 10.74}}, {"state": "the adsorbed complex", "is": "a minimum off the path, the lowest that was found with the gas whole, which may lie at another site", "energy_eV": -0.4, "lengths_Å": {"F109–H110": 0.97, "F109–Hf97": 2.44, "H110–Hf97": 2.38}, "stiff_vibrations_per_cm": [3026], "bonded_neighbours_Å": {"Hf97": "O107 1.97, O73 2.01, O100 2.18, O94 2.26, O103 2.26, O76 2.28, F109 2.44", "F109": "H110 0.97, Hf97 2.44", "H110": "F109 0.97"}, "bader_charges_e": {"Hf97": 2.71, "F109": -0.76, "H110": 0.72, "sum over the atoms from the gas": -0.04}, "gap_eV": {"r²SCAN+rVV10": 4.54, "HSE06-D3(BJ)": 5.67}, "dipole_e_Å": -0.14, "other_bonds_since_the_reactants": "Hf97–F109 formed"}, {"state": "the path's start", "is": "no minimum, but the point from which DFT's free relaxation began, as the potential's search placed it", "energy_eV": -0.34, "lengths_Å": {"F109–H110": 0.93, "Hf88–F109": 4.37, "O106–H110": 2.36}}, {"state": "the path's end", "is": "a minimum", "energy_eV": -2.23, "lengths_Å": {"F109–H110": 1.97, "Hf88–F109": 1.97, "O106–H110": 0.97}, "stiff_vibrations_per_cm": [3605], "bonded_neighbours_Å": {"Hf88": "F109 1.97, O96 2.11, O79 2.12, O86 2.14, O77 2.15, O101 2.18, O67 2.29", "O106": "H110 0.97, Hf99 2.14, Hf82 2.19", "F109": "Hf88 1.97", "H110": "O106 0.97"}, "bader_charges_e": {"Hf88": 2.75, "O106": -1.31, "F109": -0.76, "H110": 0.62, "sum over the atoms from the gas": -0.14}, "gap_eV": {"r²SCAN+rVV10": 4.56, "HSE06-D3(BJ)": 5.69}, "dipole_e_Å": -0.09}]}, "structures": {"about": "Positions in Å of the reacting groups and the atoms that hold them, with the vacuum along +z. The minima and saddles are r²SCAN+rVV10's. The slab is periodic in its plane, so two bonded atoms may be printed a cell apart.", "the path's start": "O67 1.62 5.60 11.28; O77 3.22 7.25 12.62; O79 2.43 3.68 12.84; Hf82 1.41 1.79 13.37; O86 0.88 7.47 13.64; Hf88 2.01 5.69 13.34; O96 0.09 5.15 13.81; Hf99 -1.19 3.48 13.88; O101 3.88 5.28 14.21; O106 0.35 2.64 14.82; F109 1.43 4.26 17.42; H110 1.10 3.63 16.83", "the path's end": "O67 1.63 5.59 11.25; O77 3.18 7.22 12.68; O79 2.41 3.66 12.85; Hf82 1.50 1.71 13.24; O86 0.84 7.44 13.67; Hf88 1.99 5.64 13.51; O96 -0.04 5.07 13.47; Hf99 -1.28 3.49 13.78; O101 4.06 5.23 14.07; O106 0.40 2.72 14.85; F109 1.74 5.19 15.41; H110 0.90 3.41 15.31"}, "run_times": ["search for the step's paths with the learned potential PET-MAD and D3(BJ) (110 atoms): 1,577 s on 16 vCPUs (AMD EPYC).", "starts for a second search with the learned potential PET-MAD and D3(BJ) (110 atoms): 170 s on 8 vCPUs (Intel Xeon).", "searches for saddles and their ends with a learned potential, and not DFT (110 atoms): 23 s on one shared H100.", "single points on a second search's paths with the learned potential PET-MAD and D3(BJ) (110 atoms): 63 s on 4 vCPUs (AMD EPYC).", "r²SCAN+rVV10 relaxation, with the learned potential PET-MAD choosing the steps, 6 runs (108 to 110 atoms): 39 to 147 s each on 16 vCPUs (AMD EPYC, Intel Xeon).", "r²SCAN+rVV10 single point, with a search for lower electronic states, 8 runs (108 to 110 atoms): 88 to 208 s each on 16 vCPUs (AMD EPYC, Intel Xeon).", "r²SCAN+rVV10 relaxation of a molecule in the DFT code, with the learned potential PET-MAD choosing the steps (2 atoms): 11 s on 8 vCPUs (AMD EPYC).", "r²SCAN+rVV10 single point of a molecule in the DFT code, with a search for lower electronic states (2 atoms): 17 s on 8 vCPUs (AMD EPYC).", "r²SCAN+rVV10 search for saddles and their ends in the DFT code, with the learned potential PET-MAD choosing the steps (110 atoms): 159 s on 16 vCPUs (AMD EPYC).", "search for the lowest product with the learned potential PET-MAD and D3(BJ) (110 atoms): 491 s on 16 vCPUs (AMD EPYC).", "rev-vdW-DF2 single point of a molecule in the DFT code, with a search for lower electronic states (2 atoms): 9 s on 8 vCPUs (AMD EPYC).", "RPBE single point of a molecule in the DFT code, with a search for lower electronic states (2 atoms): 6 s on 8 vCPUs (AMD EPYC).", "HSE06-D3(BJ) single point of a molecule in the DFT code, with a search for lower electronic states (2 atoms): 12 s on 8 vCPUs (AMD EPYC).", "ωB97M-V single point of a molecule in the DFT code, with a search for lower electronic states (2 atoms): 30 s on 8 vCPUs (AMD EPYC).", "rev-vdW-DF2 single point, with a search for lower electronic states (108 atoms): 75 s on 16 vCPUs (AMD EPYC).", "RPBE single point, with a search for lower electronic states (108 atoms): 67 s on 16 vCPUs (Intel Xeon).", "HSE06-D3(BJ) single point, with a search for lower electronic states (108 atoms): 23 s on one H100.", "ωB97M-V single point, with a search for lower electronic states (108 atoms): 41 s on one H200.", "rev-vdW-DF2 single points on 2 structures in the DFT code, with a search for lower electronic states (110 atoms): 93 s on 16 vCPUs (AMD EPYC).", "RPBE single points on 2 structures in the DFT code, with a search for lower electronic states (110 atoms): 80 s on 16 vCPUs (AMD EPYC).", "HSE06-D3(BJ) single points on 2 structures in the DFT code, with a search for lower electronic states (110 atoms): 41 s on one H100.", "ωB97M-V single points on 2 structures in the DFT code, with a search for lower electronic states (110 atoms): 97 s on one H200.", "r²SCAN+rVV10 force constants by finite differences in the DFT code, 3 runs (108 to 110 atoms): 478 to 659 s each on 16 vCPUs (AMD EPYC).", "r²SCAN+rVV10 force constants by finite differences in the DFT code (2 atoms): 25 s on 8 vCPUs (AMD EPYC)."]}